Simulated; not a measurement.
{"formula": "C11H17ClO2", "space_group": "P-1", "property": "band gap", "method": {"name": "HSE06, without phonons or spin–orbit coupling, but for the values that name the coupling", "program": "dft", "known_error": "In our tests on crystals of molecules or rare-gas atoms, HSE06's gap was 2 to 4.6 eV narrower than our G₀W₀'s and 3.8 narrower than one measured band gap, though 0.3 above one edge of absorption."}, "notes": ["HSE06's band edges were sought on its k-mesh, at points where the ground state's bands lie at or near their edges, and where its own levels pointed to a narrower gap. So a place that symmetry doesn't fix is usually taken from those bands, and is only rough.", "Coordinates of k are in the reciprocal axes of the conventional cell."], "caution": "The crystal's structure or ground state is in some doubt; see the notes after the results.", "values": {"band_gap_eV": 5.59, "gap_type": "indirect", "valence_top_at": "near k = (0.18, 0.25, 0.48)", "conduction_bottom_at": "near k = (0.37, 0.39, 0.06)", "least_direct_gap_eV": 5.64, "least_direct_gap_at": "near k = (0.28, 0.33, 0.69)", "band_gap_with_spin_orbit_eV": 5.59}, "structure": {"cell": {"a": 5.982, "b": 6.762, "c": 13.295, "alpha": 77.88, "beta": 80.29, "gamma": 85.09}, "sites": [["C", "2i", 0.1176, 0.3066, 0.2051], ["C", "2i", 0.0467, 0.2783, 0.8347], ["C", "2i", 0.1589, 0.18, 0.6239], ["C", "2i", 0.0966, 0.3944, 0.6428], ["C", "2i", 0.1264, 0.658, 0.1009], ["C", "2i", 0.2122, 0.4441, 0.1026], ["C", "2i", 0.1763, 0.4193, 0.7451], ["C", "2i", 0.1322, 0.6385, 0.7605], ["C", "2i", 0.4138, 0.1366, 0.61], ["C", "2i", 0.4334, 0.3656, 0.7353], ["C", "2i", 0.5018, 0.1582, 0.7084], ["H", "2i", 0.0589, 0.928, 0.4449], ["H", "2i", 0.1403, 0.1496, 0.1947], ["H", "2i", 0.0785, 0.0717, 0.6905], ["H", "2i", 0.0937, 0.1177, 0.8467], ["H", "2i", 0.0885, 0.5799, 0.3492], ["H", "2i", 0.2174, 0.3184, 0.2654], ["H", "2i", 0.1642, 0.3939, 0.0361], ["H", "2i", 0.0851, 0.6314, 0.5301], ["H", "2i", 0.2305, 0.6593, 0.8198], ["H", "2i", 0.199, 0.7387, 0.6878], ["H", "2i", 0.3977, 0.4346, 0.0905], ["H", "2i", 0.4533, 0.984, 0.5943], ["H", "2i", 0.4387, 0.0374, 0.7734], ["H", "2i", 0.313, 0.8634, 0.3017], ["H", "2i", 0.4922, 0.2447, 0.5426], ["H", "2i", 0.4833, 0.518, 0.3268], ["H", "2i", 0.4911, 0.375, 0.8078], ["O", "2i", 0.0714, 0.1546, 0.5327], ["O", "2i", 0.2011, 0.5324, 0.5558], ["Cl", "2i", 0.2735, 0.8371, 1.0025]], "relaxed_in": "r²SCAN+rVV10", "starting_structure": "a measured one from the Crystallography Open Database"}, "ground_state": {"method": "r²SCAN+rVV10", "program": "dft", "energy_above_hull_meV_per_atom": 142, "band_gap_eV": 4.57, "magnetic_order": "none"}, "notes_on_the_results": {"notes": ["Spin–orbit coupling doesn't change the gap in r²SCAN on this structure, and so is taken not to change HSE06's.", "The remaining notes are on the crystal's structure and ground state.", "The crystal's relaxation moved far from the starting structure.", "Its cell's b ends 6% shorter than in the measured structure from which it began. The calculation leaves out thermal and zero-point expansion."]}, "run_times": {"this_property": ["HSE06 single point with band energies (62 atoms, 12 k-points, bands at 9 k-points): 30 s on 16 vCPUs (AMD EPYC).", "r²SCAN single point, 2 runs (62 atoms): 9 s (24 k-points) and 18 s (96 k-points) on 16 vCPUs (AMD EPYC).", "r²SCAN single point with band energies, 2 runs (62 atoms, 24 k-points): 13 s (bands at 45 k-points) and 16 s (bands at 88 k-points) on 16 vCPUs (AMD EPYC).", "r²SCAN+SOC single point with band energies (62 atoms, 24 k-points, with a search for the band edges over many further k-points): 25 s on 16 vCPUs (AMD EPYC).", "Together these used 30 vCPU-minutes.", "Of these, the runs added for a study of the band edges with spin–orbit coupling (methods run: r²SCAN, r²SCAN+SOC) used 22 vCPU-minutes.", "A calculation may also rest on runs that weren't added for it."]}}